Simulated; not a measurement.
{"film": "hydrogenated amorphous silicon carbonitride (SiCN:H) with 21% H", "guest": "Ta", "charge": "0", "method": "Plane-wave PAW DFT in our DFT code, at Γ, in fixed periodic cells with one added atom of the guest. Many starts were proposed by a learned potential, and r²SCAN found every structure here, with a cutoff of 330 eV, coarse grids and a held total spin. Energies are single points at those structures, with a free spin and the program's search for lower electronic states, in r²SCAN, r²SCAN+rVV10 and PBEsol at 570 eV, and in HSE06 and DD-PBE0 at 510 eV. (The cutoffs are smooth, and the program's warnings quote their upper ends, 10% higher.) Another method may prefer another site, spin or path than r²SCAN's. DD-PBE0 is PBE0 with 1/ε∞ of exact exchange, here 0.23. A full shell with a wide gap was tested for a magnetic state only in r²SCAN. There is no spin–orbit coupling, and no thermal or zero-point term. A cell's highest filled and lowest empty Kohn–Sham levels are given where they lie at the guest, shifted for its images, which can put them outside the gap.", "cells": "The film is modelled by 5 periodic cells, with no surface, which were chosen from 12 for a low energy and a wide gap. Each was built from chosen groups, with no dangling bond, by Wooten, Winer and Weaire's bond switching on our own rough springs, at a chosen 2.35 g/cm³, so its chemistry is assumed, and a deposited film has more defects. The learned potential PET-MAD-S 1.6 then relaxed each, with or without a brief anneal, and kept whichever of 60 or more local disturbances lowered it, and r²SCAN+rVV10 relaxed it to zero stress. This record uses 2 of them. Once relaxed, the first has one twofold N.", "check_against_measurements": "This film and charge haven't been checked. In the method's main check, which it missed, singly charged ions' barriers in SiO₂ and As₂Se₃ were about a quarter too low. Six looser comparisons were from 56% too low to 31% too high, and four disputed or doubtful measurements were missed by factors of 2 to 9.", "known_errors": "Cells' barriers scatter by a median 21% of their mean. A missed chain leaves a barrier too high, and a missed site too low. Searched twice as hard from another seed, 11 barriers under 2.8 eV moved by a mean of 7% (37% at worst). Higher ones are usually too high: 11 moved by a mean of 12% (39% at worst), mostly downwards. The RPA, at r²SCAN's structures, differed from 113 full shells' barriers by a mean of 4%, and VASP's r²SCAN from 14 barriers by 1%. In cells four times as large, 9 barriers at charge +1 moved by a mean of 1.4%, and 3 other saddles weren't found again. Real films have rarer and deeper traps, and other defects, than a few small cells do.", "film_alone": {"atoms_in_a_cell": {"Si": 46, "N": 32, "C": 26, "H": 28}, "density_g_per_cm3": 2.51, "r²SCAN_permittivity_at_Γ_as_a_median_of_three_cells": {"static": 7.48, "optical": 4.29}, "gap_at_Γ_eV": {"r²SCAN": 3.16, "r²SCAN+rVV10": 3.14, "PBEsol": 2.68, "HSE06": 3.91, "DD-PBE0": 4.5}, "flaws_summed_over_these_cells": {"N with 2 bonds": 1, "C with 5 bonds": 1, "Si with 5 bonds": 1, "N with 4 bonds": 1}}, "definitions": "A cell's barrier is the highest top on the lowest chain of hops found that takes the guest from its lowest site to a site at least 10 Å away, and counts from the lowest site. The search, in r²SCAN, pulled the guest from the low sites in many directions, ran elastic bands between some of them, converged the saddles that mattered, and relaxed to both sides of each. The other methods were run only at the first site and r²SCAN's one or two highest tops, so they can miss their own highest. It's that atom's own barrier, with no field and no other defect. The charge is the whole cell's, and the barrier has no correction for its images. The film's strain energy is that of its atoms as they stand, with the guest taken away, over the untouched film. Its lasting change compares the last site with the first, each emptied and relaxed. Two of the film's atoms count as bonded up to 0.33 Å over their covalent radii's sum, unless both are Si, Ge, B or P and they share two or more N, O or C neighbours. A bond is listed as broken or made only if their distance also changes by over 0.5 Å, and a metal's contacts with metals, Si or Ge aren't listed.", "mean_barrier_eV": {"r²SCAN": 9.04, "r²SCAN+rVV10": 8.97, "PBEsol": 8.5, "HSE06": 9.23, "DD-PBE0": 9.19}, "methods_spread_percent_of_r²SCAN's": 8, "methods_agree_on_the_cells'_order": true, "rates": {"about": "log₁₀ of the rate a second of such a move, from each method's mean barrier, with an assumed prefactor of 10¹³ a second, no field, and the film and the charge unchanged. An error of 0.2 eV is 1.5 powers of ten at 400 °C.", "100 °C": {"r²SCAN": -109.1, "r²SCAN+rVV10": -108.1, "PBEsol": -101.8, "HSE06": -111.7, "DD-PBE0": -111.1, "r²SCAN's_slowest_and_fastest_cells": [-122.4, -95.7]}, "400 °C": {"r²SCAN": -54.7, "r²SCAN+rVV10": -54.2, "PBEsol": -50.6, "HSE06": -56.1, "DD-PBE0": -55.8, "r²SCAN's_slowest_and_fastest_cells": [-62.1, -47.3]}}, "by_cell": {"cell 1": {"search": "7 paths that a learned potential proposed, 281 pulls (81 of them drawing together atoms of the film that had lost a bond) and 6 bands met 220 sites and 40 converged saddles, in 16,082 force calls, of which the last 8,275 gained little or nothing.", "barrier_eV": {"r²SCAN": 10.03, "r²SCAN+rVV10": 9.88, "PBEsol": 9.41, "HSE06": 10.29, "DD-PBE0": 10.23}, "r²SCAN": {"lowest_site": {"film's_bonds_changed": {"broken": {"Si–N": 6, "Si–C": 6}, "made": {"Si–N": 4, "Si–C": 3, "Si–Si": 2}}, "neighbours_Å": "N 1.95, N 2.04, C 2.07, N 2.10, N 2.65, Si 2.90", "cell's_moment_μB": 1.0, "guest's_Hirshfeld_moment_μB": 0.46, "highest_filled_level": {"over_the_film's_valence_edge_eV": 0.97, "share_on_the_guest": 0.31}, "lowest_empty_level": {"over_the_film's_valence_edge_eV": 2.25, "share_on_the_guest": 0.34}, "film's_strain_energy_eV": 4.72, "atoms_within_3.6_Å_of_the_guest_xyz": "N 1.45 -1.15 0.63; N -1.16 0.12 1.67; C -1.23 -0.18 -1.65; N 1.11 0.99 -1.47; Si -0.34 1.37 -2.20; N 2.04 1.39 0.96; H 2.21 -1.12 -1.41; Si -1.56 -2.44 0.10; Si 2.36 -0.17 1.70; Si -0.12 0.56 2.98; Si 0.92 -2.80 0.78; Si 2.33 1.87 -0.74; H -0.01 2.90 1.14; Si -2.86 -0.18 1.28; N -0.94 2.82 -1.31; H 1.84 2.16 1.59; N -0.65 -3.01 1.35; N -3.24 1.01 0.07; Si -2.94 0.60 -1.65; N -3.04 -1.65 0.33; H 0.05 2.00 2.85; Si -1.38 -1.73 -2.74; N 1.51 -0.16 3.19"}, "highest_top": {"distance_from_the_lowest_site_Å": 6.3, "film's_bonds_changed_since_then": {"broken": {"Si–C": 1, "Si–H": 4, "Si–Si": 1, "Si–N": 2}, "made": {"Si–C": 2, "Si–N": 3, "Si–H": 1, "C–H": 1}}, "neighbours_Å": "H 1.74, H 1.84, H 1.84, H 1.99, N 2.25, H 2.47, N 2.92", "guest's_Bader_charge_e": 1.59, "cell's_moment_μB": 3.0, "guest's_Hirshfeld_moment_μB": 1.5, "lowest_empty_level": {"over_the_film's_valence_edge_eV": 2.54, "share_on_the_guest": 0.35}, "film's_strain_energy_eV": 8.71, "atoms_within_3.6_Å_of_the_guest_xyz": "H 0.74 -1.57 0.19; H -1.37 0.61 1.06; H -0.26 -1.23 1.34; H 1.31 0.10 -1.49; N 1.92 0.72 0.93; H 1.82 1.56 0.34; H -2.07 0.02 -1.34; C 0.84 -0.37 -2.41; Si -0.74 -0.39 2.68; H -0.78 2.51 1.10; N 0.55 2.58 -1.25; H -2.29 -1.87 0.30; H -0.85 -2.88 0.16; C -2.16 0.56 -2.31; H 1.68 0.10 -2.93; Si -0.61 0.51 -3.37; C -1.94 -2.89 0.06; Si 1.96 1.56 2.55"}, "hops": [{"top_eV": 4.39, "top_is": "the highest point of a pull or a band, as no saddle converged", "neighbours_at_the_top_Å": "N 2.05, C 2.21, N 2.26, N 2.34, N 2.42, Si 2.60, Si 2.87", "next_site_eV": 1.74, "neighbours_there_Å": "N 2.09, N 2.22, C 2.24, N 2.29, C 2.37, N 2.41, Si 2.87", "guest_moves_Å": 1.7, "film's_largest_move_Å": 1.6, "lesser_sites_passed": 1}, {"top_eV": 8.27, "top_is": "the highest point of a pull or a band, as no saddle converged", "neighbours_at_the_top_Å": "H 1.72, H 1.90, N 2.18, N 2.28, N 2.40, Si 2.48, N 2.49", "next_site_eV": 5.07, "neighbours_there_Å": "H 1.73, H 1.76, N 2.29, N 2.30, N 2.34, N 2.54, C 2.86", "guest_moves_Å": 3.4, "film's_largest_move_Å": 1.7, "lesser_sites_passed": 2}, {"top_eV": 8.07, "top_is": "the highest point of a pull or a band, as no saddle converged", "neighbours_at_the_top_Å": "H 1.78, H 1.78, N 2.31, Si 2.40, N 2.61, N 2.72", "next_site_eV": 6.41, "neighbours_there_Å": "H 1.73, H 1.76, N 2.42, H 2.43, Si 2.60, Si 2.70", "guest_moves_Å": 3.0, "film's_largest_move_Å": 3.6, "lesser_sites_passed": 2}, {"top_eV": 8.01, "top_is": "the highest point of a pull or a band, as no saddle converged", "neighbours_at_the_top_Å": "H 1.74, H 1.81, N 2.16, H 2.21, C 2.44, Si 2.69", "next_site_eV": 5.48, "neighbours_there_Å": "H 1.76, H 1.79, N 2.28, N 2.44, Si 2.61, N 2.68, Si 2.80, N 2.84", "guest_moves_Å": 0.9, "film's_largest_move_Å": 1.6, "lesser_sites_passed": 2}, {"top_eV": 10.03, "top_is": "the highest point of a pull or a band, as no saddle converged", "neighbours_at_the_top_Å": "H 1.74, H 1.84, H 1.84, H 1.99, N 2.25, H 2.47, N 2.92", "next_site_eV": 6.37, "neighbours_there_Å": "H 1.71, H 1.79, N 1.83, H 2.11, H 2.31, H 2.34, N 2.35", "guest_moves_Å": 5.8, "film's_largest_move_Å": 6.6, "lesser_sites_passed": 3}, {"top_eV": 8.16, "top_is": "the highest point of a pull or a band, as no saddle converged", "neighbours_at_the_top_Å": "H 1.68, H 1.79, N 2.02, N 2.13, N 2.27, H 2.35", "next_site_eV": 6.04, "neighbours_there_Å": "H 1.83, H 1.85, N 1.98, N 2.09, N 2.28, C 2.34, Si 2.59, N 2.81", "guest_moves_Å": 2.5, "film's_largest_move_Å": 2.4, "lesser_sites_passed": 2}], "film's_bonds_changed_at_the_end": {"broken": {"Si–N": 5, "Si–C": 2, "Si–H": 4, "N–H": 1}, "made": {"Si–H": 3, "Si–C": 2, "Si–N": 4, "N–H": 1, "C–H": 1}}, "lasting_change_in_the_film_eV": 1.61}}, "cell 2": {"search": "643 pulls (64 of them drawing together atoms of the film that had lost a bond) and 19 bands met 217 sites and 11 converged saddles, in 20,869 force calls, of which the last 8,127 gained little or nothing.", "barrier_eV": {"r²SCAN+rVV10": 8.07, "PBEsol": 7.59, "HSE06": 8.16, "DD-PBE0": 8.15}, "r²SCAN": {"lowest_site": {"film's_bonds_changed": {"broken": {"Si–N": 5, "Si–C": 2}, "made": {"Si–Si": 1, "Si–C": 1}}, "neighbours_Å": "N 1.99, N 2.02, N 2.10, N 2.13, C 2.22, N 2.49, N 2.73", "guest's_Bader_charge_e": 2.57, "cell's_moment_μB": 1.0, "guest's_Hirshfeld_moment_μB": 0.01, "film's_strain_energy_eV": 11.16, "atoms_within_3.6_Å_of_the_guest_xyz": "N 1.38 0.95 -1.06; N 1.04 -0.48 1.66; N -0.31 2.03 0.46; N -2.03 0.13 0.62; C -0.60 -2.13 0.20; N -1.19 -0.51 -2.13; H -1.34 1.92 -1.13; N 1.93 -1.70 -0.93; Si 0.18 -2.02 1.86; H -1.68 -1.33 -1.78; Si 1.03 2.58 -0.56; Si -2.37 -1.56 0.38; H 2.34 -1.67 0.00; Si -2.00 1.83 0.96; Si 2.29 -0.26 -1.90; Si 0.56 -2.89 -1.06; Si 1.18 0.83 2.80; C -1.87 2.21 -2.03; Si -0.16 -1.24 -3.37"}, "highest_top": {"distance_from_the_lowest_site_Å": 5.4, "film's_bonds_changed_since_then": {"broken": {"Si–N": 3, "Si–Si": 1, "Si–C": 2}, "made": {"Si–C": 2, "Si–N": 4}}, "neighbours_Å": "N 1.98, H 2.12, C 2.23, Si 2.49, N 2.74", "guest's_Bader_charge_e": 1.58, "cell's_moment_μB": 1.0, "guest's_Hirshfeld_moment_μB": 0.71, "highest_filled_level": {"over_the_film's_valence_edge_eV": 0.68, "share_on_the_guest": 0.54}, "film's_strain_energy_eV": 11.38, "atoms_within_3.6_Å_of_the_guest_xyz": "N 0.47 -1.77 0.77; H 0.55 1.95 -0.63; C -2.00 0.64 0.75; C 0.38 2.18 0.45; Si 0.17 0.08 -2.49; H 1.33 2.14 0.97; N 1.48 -0.89 -2.12; Si 0.21 -1.51 2.51; Si -1.31 2.28 1.42; Si -2.94 0.54 -0.82; C 1.23 0.07 2.97; Si 1.52 -2.86 -0.18; C -2.19 1.53 -2.14; H -3.08 -0.87 -1.24; H -0.86 -0.64 -3.28; C -1.38 -0.77 3.11; Si -2.83 -0.47 2.09; N 0.34 1.79 -3.06; H -1.92 0.79 -2.90"}, "hops": [{"top_eV": 2.89, "top_is": "the highest point of a pull or a band, as no saddle converged", "neighbours_at_the_top_Å": "N 2.01, N 2.07, N 2.18, N 2.21, C 2.23, Si 2.54", "next_site_eV": 0.18, "neighbours_there_Å": "N 2.00, N 2.03, N 2.07, N 2.14, C 2.24, N 2.48, H 2.56, N 2.84", "guest_moves_Å": 0.1, "film's_largest_move_Å": 2.2, "lesser_sites_passed": 2}, {"neighbours_at_the_top_Å": "N 1.98, H 2.12, C 2.23, Si 2.49, N 2.74", "next_site_eV": 6.5, "neighbours_there_Å": "H 1.74, N 1.94, H 2.14, H 2.21, C 2.39, Si 2.58", "guest_moves_Å": 5.7, "film's_largest_move_Å": 1.8, "lesser_sites_passed": 6}, {"top_eV": 7.7, "neighbours_at_the_top_Å": "H 1.73, N 1.96, C 2.19, C 2.35, H 2.45, H 2.57, Si 2.72", "next_site_eV": 6.19, "neighbours_there_Å": "H 1.78, H 1.95, N 2.10, C 2.25, C 2.29, C 2.41", "guest_moves_Å": 1.8, "film's_largest_move_Å": 1.8, "lesser_sites_passed": 1}, {"top_eV": 7.34, "neighbours_at_the_top_Å": "H 1.77, H 1.98, N 2.01, C 2.26, C 2.43, C 2.54", "next_site_eV": 5.98, "neighbours_there_Å": "H 1.77, H 1.98, N 2.15, C 2.27, C 2.30, C 2.39", "guest_moves_Å": 0.1, "film's_largest_move_Å": 2.1, "lesser_sites_passed": 1}, {"top_eV": 7.72, "neighbours_at_the_top_Å": "H 1.79, H 1.82, N 1.87, H 2.46", "next_site_eV": 4.02, "neighbours_there_Å": "H 1.88, N 1.91, N 2.03, N 2.04, C 2.14", "guest_moves_Å": 5.5, "film's_largest_move_Å": 4.3, "lesser_sites_passed": 3}, {"top_eV": 5.03, "top_is": "the highest point of a pull or a band, as no saddle converged", "neighbours_at_the_top_Å": "N 1.88, H 1.95, N 2.02, C 2.09, N 2.12, H 2.51", "next_site_eV": 3.13, "neighbours_there_Å": "H 1.75, N 1.98, N 2.03, N 2.03, C 2.26, N 2.37", "guest_moves_Å": 0.7, "film's_largest_move_Å": 1.3}], "film's_bonds_changed_at_the_end": {"broken": {"Si–Si": 1, "Si–C": 1, "Si–N": 1, "Si–H": 1}, "made": {"Si–Si": 1, "Si–N": 1, "Si–C": 1}}, "lasting_change_in_the_film_eV": 2.63}}}, "doubts": ["Some of these results are doubtful; see the notes after them."], "notes_on_the_results": {"doubts": ["At the highest top in cell 1, in PBEsol, much of the spin lies in the film, away from the guest.", "At the highest top in cell 1, the state in r²SCAN, r²SCAN+rVV10, PBEsol, HSE06 and DD-PBE0 has a moment of about 3 μB, but the structure was found with 1.", "The highest top in cell 1 is the highest point of a pull or a band, as no saddle converged, so it's rough.", "At the lowest site in cell 1, the guest binds to or undoes a flaw of the cell's own (C with 5 bonds, N with 2 bonds), which may hold some of the charge, and may be rarer in a real film.", "At the lowest site in cell 2, in r²SCAN, r²SCAN+rVV10, PBEsol, HSE06 and DD-PBE0, much of the spin lies in the film, away from the guest.", "In cell 2 the guest leaves the film damaged, so a lower way probably exists, which may be a collective one."]}, "run_times": ["further relaxations at one charge, in r²SCAN at the searches' cutoff, in our DFT code, 2 runs (133 atoms): 115 to 145 s each on one H100.", "a stretch of the search for hops, in r²SCAN at the searches' cutoff, in our DFT code, 5 runs (133 atoms): 318 to 4,235 s each on one H100.", "searches for saddles and their ends with a learned potential, and not DFT, 4 runs (133 atoms): 531 to 758 s each on one shared H100.", "saddles from proposed paths, in r²SCAN at the searches' cutoff, in our DFT code (133 atoms): 611 s on one H100.", "bands that could complete a lower chain, in r²SCAN at the searches' cutoff, in our DFT code (133 atoms): 215 s on one H100.", "single points in r²SCAN, with the search for lower states, in our DFT code, 8 runs (132 to 133 atoms): 138 to 758 s each on 8 vCPUs (AMD EPYC 9755).", "single points in r²SCAN, then r²SCAN+rVV10, then PBEsol, with the search for lower states, in our DFT code, 4 runs (133 atoms): 243 to 344 s each on 8 vCPUs (AMD EPYC 9755).", "single points in HSE06, then DD-PBE0, with the search for lower states, in our DFT code, 4 runs (133 atoms): 27 to 51 s each on one H100.", "relaxations of the film with the guest taken out, in r²SCAN at the searches' cutoff, in our DFT code, 2 runs (132 atoms): 420 to 453 s each on 4 vCPUs (AMD EPYC 9755)."]}